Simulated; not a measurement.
{"formula": "Li2BeGeS4", "space_group": "I-4", "property": "effective masses", "method": {"name": "r²SCAN without spin–orbit coupling or phonons, as the bare bands' conductivity masses, averaged over each edge's carriers at 300 K", "program": "The DFT code and BoltzTraP2 26.3.1", "known_error": "In our tests against HSE06 with spin–orbit coupling, r²SCAN's mean masses were 8% off for the electrons of 12 semiconductors and 13% off for the holes of nine, which were mostly too light."}, "notes": ["A carrier's mass is the harmonic mean over directions.", "The distance to the next band is the least at one k-point, among the states within 0.1 eV of the edge.", "Coordinates of k are in the reciprocal axes of the conventional cell.", "The remaining notes are on the crystal's structure and ground state.", "The gap in r²SCAN is typically 20 to 30% too narrow, by our tests."], "structure": {"cell": {"a": 5.516, "c": 9.66}, "sites": [["Li", "2a", 0, 0, 0], ["Li", "2c", 0, 0.5, 0.25], ["Be", "2b", 0, 0, 0.5], ["Ge", "2d", 0, 0.5, 0.75], ["S", "8g", 0.2109, 0.2441, 0.6188]], "relaxed_in": "r²SCAN", "starting_structure": "a calculated one from the Alexandria database"}, "values": {"electron_mass_mₑ": 0.95, "electron_masses_by_direction_mₑ": {"in the ab plane": 1.2, "along c": 0.66}, "electron_density_of_states_mass_mₑ": 0.96, "effective_density_of_conduction_states_at_300_K_per_cm3": 2.4e+19, "conduction_bottom_at": "zone-boundary point k = (0, 0, 1)", "distance_to_the_next_conduction_band_eV": 0.96, "hole_mass_mₑ": 0.87, "hole_masses_by_direction_mₑ": {"in the ab plane": 1.0, "along c": 0.68}, "hole_density_of_states_mass_mₑ": 0.82, "effective_density_of_valence_states_at_300_K_per_cm3": 1.9e+19, "valence_top_at": "Γ", "distance_to_the_next_valence_band_eV": 0.19}, "ground_state": {"method": "r²SCAN", "program": "dft", "energy_above_hull_meV_per_atom": 0, "magnetic_order": "none"}, "run_times": {"this_property": ["r²SCAN single point with band energies, 2 runs (8 atoms, 4×4×4 k-mesh): 7 s (bands at 3 k-points) and 9 s (bands at 67 k-points) on 4 vCPUs (Intel Xeon).", "r²SCAN single point with band energies, 4 runs (8 atoms, 4×4×4 k-mesh): from 4 s (bands at 299 k-points) to 8 s (bands at 320 k-points) on 16 vCPUs, summing to 24 s.", "BoltzTraP2, band interpolation and Boltzmann transport (8 atoms, 4 bands, 587 irreducible k-points): 28 s on 4 vCPUs (Intel Xeon).", "Together these used 9.3 vCPU-minutes."]}}